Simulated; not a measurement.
{"material": "amorphous Si₀.₇P₀.₃O₂.₁₅ on GaN", "family": "amorphous insulators on GaN and silicon carbide", "design": {"channel": "GaN", "host": "Si", "guest": "P", "share": 0.3, "nitrogen": 0}, "what": "one periodic stack of amorphous Si₀.₇P₀.₃O₂.₁₅ and GaN(0001), with two interfaces", "formula": "Ga120H18N120O95P12Si28", "method": "Quenched from the melt with the learned potential PET-MAD, and partly relaxed in r²SCAN with the channel's inner planes held. The barriers use this stack's line-up, HSE06 edges for the channel, and dielectric-dependent PBE0 edges for the vibrating glass. The channel is two mirrored halves, whose backs are capped with hydrogen and face each other across a gap.", "check_against_measurements": {"summary": "Barriers for holes were compared with 18 photoemission values from three groups, mostly of simple oxides on GaN. A change of insulator within one group's values was 0.63 eV off, against 1.03 eV for predicting no change, but among the metal oxides alone it was hardly better than predicting no change. Barriers for electrons failed the same check (1.6 eV off, no better than no change), and oxynitrides, the interface's own dipole and the other properties are unchecked.", "properties": {"barrier for holes": {"bar": "missed, with an error in a change of 0.63 eV, where 0.5 was allowed and predicting no change gives 1.03", "least_change_taken_as_resolved": "0.65 eV"}}, "failed": {"barrier for electrons": "an error in a change of 1.63 eV, against a bar of 0.50 and 1.60 for predicting no change"}}, "known_limit": "Against 12 measured cases on GaN and SiC, ten of this method's conduction edges were within about 0.8 eV, as often high as low. MgO's was about 3 eV too low, and that of an oxide of Al and Ti 1.5 eV too high. So a change in the barrier for electrons between insulators was no better than predicting none.", "caveats": ["By our own rule, a cell is partly crystallised if its cations' strongest Bragg peak is over half a perfect crystal's. Glassy ones have 0.15 to 0.4 of it, and some lie between.", "The hybrid's gaps of these glasses can miss those of real films by about 2 eV either way. Silica's is 9.9 eV against a measured 8.9 (Afanas'ev and Stesmans, 2000), and MgO's barriers on GaN are 2.3 eV for holes and 0.1 for electrons, against a measured 1.2 and 2.8 (Supardan and colleagues, 2019)."], "against_photoemission": "This very pair wasn't compared. In the check's SiO₂ on GaN, the barrier for holes is within 0.1 eV of the median of 2 series of measurements (whose values span 1.2 eV). This design may miss by another amount.", "quench_ps": 13.8, "partly_crystallised": false, "strongest_bragg_peak_of_the_cations": 0.191, "barriers_ev": {"electrons": 5.503, "holes": 0.709}, "r2scan_gap_at_one_k_point_ev": 0.199, "largest_force_left_ev_angstrom": 0.057, "structure_from_learned_potential": {"lattice_angstrom": [[9.567, 5.524, 0.0], [-9.567, 5.524, 0.0], [0.0, 0.0, 48.654]], "sites_fractional": [["Ga", 0.9995, 0.4962, 0.5765], ["Ga", 0.1671, 0.8354, 0.5757], ["Ga", 0.01, 0.0054, 0.5787], ["Ga", 0.1609, 0.3314, 0.5746], ["Ga", 0.3346, 0.6725, 0.5729], ["Ga", 0.3348, 0.17, 0.5761], ["Ga", 0.4941, 0.5045, 0.5766], ["Ga", 0.6724, 0.8378, 0.5791], ["Ga", 0.501, 0.0039, 0.5727], ["Ga", 0.6672, 0.3347, 0.5766], ["Ga", 0.8373, 0.6693, 0.5767], ["Ga", 0.8339, 0.168, 0.5755], ["N", 0.1639, 0.6653, 0.5631], ["N", 0.3325, 0.0021, 0.562], ["N", 0.1705, 0.1702, 0.5629], ["N", 0.328, 0.5012, 0.5627], ["N", 0.5069, 0.8375, 0.563], ["N", 0.5022, 0.3418, 0.5637], ["N", 0.6675, 0.6687, 0.5654], ["N", 0.839, 0.001, 0.5651], ["N", 0.6683, 0.1685, 0.5624], ["N", 0.8343, 0.5011, 0.5644], ["N", 0.0013, 0.8356, 0.5635], ["N", 0.9971, 0.3329, 0.5612], ["Ga", 0.1653, 0.666, 0.5229], ["Ga", 0.3325, 0.0004, 0.5225], ["Ga", 0.1669, 0.1664, 0.5232], ["Ga", 0.3324, 0.4992, 0.5226], ["Ga", 0.5022, 0.8343, 0.5227], ["Ga", 0.5003, 0.3345, 0.5235], ["Ga", 0.667, 0.6671, 0.524], ["Ga", 0.8347, 1.0, 0.5242], ["Ga", 0.6678, 0.1676, 0.5226], ["Ga", 0.8335, 0.5, 0.5237], ["Ga", 0.0003, 0.8342, 0.5235], ["Ga", 0.9996, 0.3334, 0.5223], ["N", 0.0, 0.5, 0.5101], ["N", 0.1667, 0.8333, 0.5101], ["N", 0.0, 0.0, 0.5101], ["N", 0.1667, 0.3333, 0.5101], ["N", 0.3333, 0.6667, 0.5101], ["N", 0.3333, 0.1667, 0.5101], ["N", 0.5, 0.5, 0.5101], ["N", 0.6667, 0.8333, 0.5101], ["N", 0.5, 0.0, 0.5101], ["N", 0.6667, 0.3333, 0.5101], ["N", 0.8333, 0.6667, 0.5101], ["N", 0.8333, 0.1667, 0.5101], ["Ga", 0.0, 0.5, 0.4699], ["Ga", 0.1667, 0.8333, 0.4699], ["Ga", 0.0, 0.0, 0.4699], ["Ga", 0.1667, 0.3333, 0.4699], ["Ga", 0.3333, 0.6667, 0.4699], ["Ga", 0.3333, 0.1667, 0.4699], ["Ga", 0.5, 0.5, 0.4699], ["Ga", 0.6667, 0.8333, 0.4699], ["Ga", 0.5, 0.0, 0.4699], ["Ga", 0.6667, 0.3333, 0.4699], ["Ga", 0.8333, 0.6667, 0.4699], ["Ga", 0.8333, 0.1667, 0.4699], ["N", 0.1667, 0.6667, 0.4568], ["N", 0.3333, 1.0, 0.4568], ["N", 0.1667, 0.1667, 0.4568], ["N", 0.3333, 0.5, 0.4568], ["N", 0.5, 0.8333, 0.4568], ["N", 0.5, 0.3333, 0.4568], ["N", 0.6667, 0.6667, 0.4568], ["N", 0.8333, 1.0, 0.4568], ["N", 0.6667, 0.1667, 0.4568], ["N", 0.8333, 0.5, 0.4568], ["N", 0.0, 0.8333, 0.4568], ["N", 1.0, 0.3333, 0.4568], ["Ga", 0.1667, 0.6667, 0.4165], ["Ga", 0.3333, 1.0, 0.4165], ["Ga", 0.1667, 0.1667, 0.4165], ["Ga", 0.3333, 0.5, 0.4165], ["Ga", 0.5, 0.8333, 0.4165], ["Ga", 0.5, 0.3333, 0.4165], ["Ga", 0.6667, 0.6667, 0.4165], ["Ga", 0.8333, 1.0, 0.4165], ["Ga", 0.6667, 0.1667, 0.4165], ["Ga", 0.8333, 0.5, 0.4165], ["Ga", 0.0, 0.8333, 0.4165], ["Ga", 1.0, 0.3333, 0.4165], ["N", 0.0, 0.5, 0.4034], ["N", 0.1667, 0.8333, 0.4034], ["N", 0.0, 0.0, 0.4034], ["N", 0.1667, 0.3333, 0.4034], ["N", 0.3333, 0.6667, 0.4034], ["N", 0.3333, 0.1667, 0.4034], ["N", 0.5, 0.5, 0.4034], ["N", 0.6667, 0.8333, 0.4034], ["N", 0.5, 0.0, 0.4034], ["N", 0.6667, 0.3333, 0.4034], ["N", 0.8333, 0.6667, 0.4034], ["N", 0.8333, 0.1667, 0.4034], ["Ga", 0.0, 0.5, 0.3632], ["Ga", 0.1667, 0.8333, 0.3632], ["Ga", 0.0, 0.0, 0.3632], ["Ga", 0.1667, 0.3333, 0.3632], ["Ga", 0.3333, 0.6667, 0.3632], ["Ga", 0.3333, 0.1667, 0.3632], ["Ga", 0.5, 0.5, 0.3632], ["Ga", 0.6667, 0.8333, 0.3632], ["Ga", 0.5, 0.0, 0.3632], ["Ga", 0.6667, 0.3333, 0.3632], ["Ga", 0.8333, 0.6667, 0.3632], ["Ga", 0.8333, 0.1667, 0.3632], ["N", 0.1667, 0.6667, 0.35], ["N", 0.3333, 1.0, 0.35], ["N", 0.1667, 0.1667, 0.35], ["N", 0.3333, 0.5, 0.35], ["N", 0.5, 0.8333, 0.35], ["N", 0.5, 0.3333, 0.35], ["N", 0.6667, 0.6667, 0.35], ["N", 0.8333, 1.0, 0.35], ["N", 0.6667, 0.1667, 0.35], ["N", 0.8333, 0.5, 0.35], ["N", 0.0, 0.8333, 0.35], ["N", 1.0, 0.3333, 0.35], ["H", 0.3333, 1.0, 0.329], ["H", 0.1667, 0.1667, 0.329], ["H", 0.3333, 0.5, 0.329], ["H", 0.5, 0.8333, 0.329], ["H", 0.6667, 0.6667, 0.329], ["H", 0.6667, 0.1667, 0.329], ["H", 0.8333, 0.5, 0.329], ["H", 0.0, 0.8333, 0.329], ["H", 1.0, 0.3333, 0.329], ["Ga", 0.002, 0.5069, 0.0011], ["Ga", 0.1676, 0.8334, 0.0061], ["Ga", 0.9996, 0.0053, 0.9995], ["Ga", 0.1689, 0.335, 0.0023], ["Ga", 0.3366, 0.6628, 0.0003], ["Ga", 0.338, 0.1713, 0.0011], ["Ga", 0.5017, 0.4998, 0.0041], ["Ga", 0.666, 0.8309, 0.9977], ["Ga", 0.5089, 0.9977, 0.9958], ["Ga", 0.6762, 0.3368, 0.0001], ["Ga", 0.8359, 0.669, 0.0003], ["Ga", 0.8305, 0.1851, 0.9993], ["N", 0.1739, 0.6702, 0.0138], ["N", 0.3391, 0.0007, 0.0101], ["N", 0.1686, 0.1664, 0.0132], ["N", 0.335, 0.4999, 0.0153], ["N", 0.5009, 0.8316, 0.0118], ["N", 0.501, 0.3321, 0.0153], ["N", 0.6685, 0.6679, 0.0138], ["N", 0.8311, 0.0077, 0.0104], ["N", 0.658, 0.1624, 0.0138], ["N", 0.8356, 0.5061, 0.0145], ["N", 0.0042, 0.8407, 0.0135], ["N", 0.0036, 0.3384, 0.0136], ["Ga", 0.1677, 0.6654, 0.0542], ["Ga", 0.3369, 0.0019, 0.0532], ["Ga", 0.167, 0.1664, 0.0535], ["Ga", 0.3336, 0.5002, 0.0546], ["Ga", 0.5007, 0.8337, 0.0524], ["Ga", 0.5007, 0.3332, 0.0543], ["Ga", 0.6673, 0.6674, 0.0537], ["Ga", 0.8321, 0.0011, 0.0521], ["Ga", 0.6652, 0.1658, 0.0534], ["Ga", 0.8327, 0.5004, 0.0538], ["Ga", 0.999, 0.8342, 0.0541], ["Ga", 0.9998, 0.3334, 0.0536], ["N", 0.0, 0.5, 0.0665], ["N", 0.1667, 0.8333, 0.0665], ["N", 0.0, 0.0, 0.0665], ["N", 0.1667, 0.3333, 0.0665], ["N", 0.3333, 0.6667, 0.0665], ["N", 0.3333, 0.1667, 0.0665], ["N", 0.5, 0.5, 0.0665], ["N", 0.6667, 0.8333, 0.0665], ["N", 0.5, 0.0, 0.0665], ["N", 0.6667, 0.3333, 0.0665], ["N", 0.8333, 0.6667, 0.0665], ["N", 0.8333, 0.1667, 0.0665], ["Ga", 0.0, 0.5, 0.1068], ["Ga", 0.1667, 0.8333, 0.1068], ["Ga", 0.0, 0.0, 0.1068], ["Ga", 0.1667, 0.3333, 0.1068], ["Ga", 0.3333, 0.6667, 0.1068], ["Ga", 0.3333, 0.1667, 0.1068], ["Ga", 0.5, 0.5, 0.1068], ["Ga", 0.6667, 0.8333, 0.1068], ["Ga", 0.5, 0.0, 0.1068], ["Ga", 0.6667, 0.3333, 0.1068], ["Ga", 0.8333, 0.6667, 0.1068], ["Ga", 0.8333, 0.1667, 0.1068], ["N", 0.1667, 0.6667, 0.1199], ["N", 0.3333, 1.0, 0.1199], ["N", 0.1667, 0.1667, 0.1199], ["N", 0.3333, 0.5, 0.1199], ["N", 0.5, 0.8333, 0.1199], ["N", 0.5, 0.3333, 0.1199], ["N", 0.6667, 0.6667, 0.1199], ["N", 0.8333, 1.0, 0.1199], ["N", 0.6667, 0.1667, 0.1199], ["N", 0.8333, 0.5, 0.1199], ["N", 0.0, 0.8333, 0.1199], ["N", 1.0, 0.3333, 0.1199], ["Ga", 0.1667, 0.6667, 0.1601], ["Ga", 0.3333, 1.0, 0.1601], ["Ga", 0.1667, 0.1667, 0.1601], ["Ga", 0.3333, 0.5, 0.1601], ["Ga", 0.5, 0.8333, 0.1601], ["Ga", 0.5, 0.3333, 0.1601], ["Ga", 0.6667, 0.6667, 0.1601], ["Ga", 0.8333, 1.0, 0.1601], ["Ga", 0.6667, 0.1667, 0.1601], ["Ga", 0.8333, 0.5, 0.1601], ["Ga", 0.0, 0.8333, 0.1601], ["Ga", 1.0, 0.3333, 0.1601], ["N", 0.0, 0.5, 0.1733], ["N", 0.1667, 0.8333, 0.1733], ["N", 0.0, 0.0, 0.1733], ["N", 0.1667, 0.3333, 0.1733], ["N", 0.3333, 0.6667, 0.1733], ["N", 0.3333, 0.1667, 0.1733], ["N", 0.5, 0.5, 0.1733], ["N", 0.6667, 0.8333, 0.1733], ["N", 0.5, 0.0, 0.1733], ["N", 0.6667, 0.3333, 0.1733], ["N", 0.8333, 0.6667, 0.1733], ["N", 0.8333, 0.1667, 0.1733], ["Ga", 0.0, 0.5, 0.2135], ["Ga", 0.1667, 0.8333, 0.2135], ["Ga", 0.0, 0.0, 0.2135], ["Ga", 0.1667, 0.3333, 0.2135], ["Ga", 0.3333, 0.6667, 0.2135], ["Ga", 0.3333, 0.1667, 0.2135], ["Ga", 0.5, 0.5, 0.2135], ["Ga", 0.6667, 0.8333, 0.2135], ["Ga", 0.5, 0.0, 0.2135], ["Ga", 0.6667, 0.3333, 0.2135], ["Ga", 0.8333, 0.6667, 0.2135], ["Ga", 0.8333, 0.1667, 0.2135], ["N", 0.1667, 0.6667, 0.2267], ["N", 0.3333, 1.0, 0.2267], ["N", 0.1667, 0.1667, 0.2267], ["N", 0.3333, 0.5, 0.2267], ["N", 0.5, 0.8333, 0.2267], ["N", 0.5, 0.3333, 0.2267], ["N", 0.6667, 0.6667, 0.2267], ["N", 0.8333, 1.0, 0.2267], ["N", 0.6667, 0.1667, 0.2267], ["N", 0.8333, 0.5, 0.2267], ["N", 0.0, 0.8333, 0.2267], ["N", 1.0, 0.3333, 0.2267], ["H", 0.3333, 1.0, 0.2476], ["H", 0.1667, 0.1667, 0.2476], ["H", 0.3333, 0.5, 0.2476], ["H", 0.5, 0.8333, 0.2476], ["H", 0.6667, 0.6667, 0.2476], ["H", 0.6667, 0.1667, 0.2476], ["H", 0.8333, 0.5, 0.2476], ["H", 0.0, 0.8333, 0.2476], ["H", 1.0, 0.3333, 0.2476], ["Si", 0.4161, 0.7254, 0.7372], ["Si", 0.9267, 0.0851, 0.7283], ["P", 0.4362, 0.0329, 0.8821], ["O", 0.4509, 0.6846, 0.8764], ["O", 0.2832, 0.2995, 0.7297], ["O", 0.4519, 0.542, 0.6127], ["O", 0.6507, 0.0458, 0.7007], ["O", 0.7204, 0.4177, 0.7735], ["O", 0.3073, 0.5679, 0.7255], ["O", 0.8092, 0.3083, 0.9727], ["O", 0.1869, 0.3567, 0.9648], ["O", 0.2212, 0.0092, 0.6599], ["O", 0.546, 0.1262, 0.7484], ["P", 0.9967, 0.0322, 0.932], ["Si", 0.6199, 0.5191, 0.7222], ["P", 0.49, 0.3489, 0.9533], ["Si", 0.7314, 0.9058, 0.8182], ["O", 0.9877, 0.3705, 0.9321], ["O", 0.9913, 0.3092, 0.655], ["O", 0.0001, 0.8919, 0.8761], ["Si", 0.1492, 0.0093, 0.887], ["O", 0.221, 0.3777, 0.6856], ["Si", 0.6003, 0.6622, 0.775], ["O", 0.4621, 0.9192, 0.8707], ["Si", 0.5948, 0.0144, 0.9271], ["O", 0.4491, 0.4647, 0.963], ["O", 0.2245, 0.1993, 0.7767], ["O", 0.6486, 0.2936, 0.6132], ["Si", 0.3238, 0.4409, 0.7118], ["O", 0.6622, 0.6316, 0.7471], ["O", 0.9984, 0.4538, 0.6137], ["O", 0.3126, 0.4705, 0.9201], ["O", 0.325, 0.6044, 0.828], ["O", 0.2203, 0.6359, 0.783], ["P", 0.9048, 0.5959, 0.697], ["Si", 0.6572, 0.7831, 0.6467], ["Si", 0.3165, 0.5672, 0.8618], ["O", 0.6881, 0.8512, 0.6169], ["O", 0.561, 0.9916, 0.9601], ["O", 0.8509, 0.1908, 0.6134], ["O", 0.4989, 0.1687, 0.8683], ["Si", 0.5038, 0.1716, 0.6245], ["O", 0.3372, 0.6203, 0.9631], ["O", 0.0172, 0.0623, 0.9627], ["O", 0.4842, 0.701, 0.7646], ["O", 0.4899, 0.6882, 0.6536], ["Si", 0.6136, 0.4153, 0.7981], ["O", 0.4753, 0.0449, 0.9142], ["O", 0.9538, 0.8526, 0.6541], ["O", 0.5642, 0.3588, 0.7317], ["O", 0.865, 0.7283, 0.9651], ["P", 0.1689, 0.2566, 0.7982], ["Si", 0.2162, 0.1494, 0.7448], ["O", 0.2013, 0.8225, 0.6121], ["O", 0.8762, 0.3023, 0.7903], ["O", 0.6935, 0.623, 0.9233], ["O", 0.3719, 0.1778, 0.6126], ["O", 0.0641, 0.2949, 0.8481], ["O", 0.0758, 0.0145, 0.6134], ["O", 0.0157, 0.737, 0.7049], ["O", 0.556, 0.5252, 0.7941], ["O", 0.676, 0.4278, 0.828], ["Si", 0.6864, 0.481, 0.9128], ["O", 0.2122, 0.4095, 0.7932], ["O", 0.7929, 0.9367, 0.719], ["O", 0.8715, 0.9263, 0.8335], ["O", 0.3272, 0.4252, 0.8629], ["O", 0.7574, 0.0439, 0.8004], ["O", 0.8791, 0.6795, 0.614], ["Si", 0.3453, 0.853, 0.6248], ["Si", 0.9048, 0.2402, 0.9113], ["O", 0.7229, 0.8157, 0.8773], ["O", 0.1881, 0.1584, 0.8747], ["O", 0.0525, 0.0585, 0.7366], ["Si", 0.3989, 0.0052, 0.7349], ["O", 0.124, 0.0268, 0.9205], ["O", 0.6282, 0.4035, 0.9684], ["O", 0.6572, 0.7828, 0.9617], ["O", 0.0697, 0.1247, 0.662], ["O", 0.3576, 0.8716, 0.6573], ["O", 0.2846, 0.0512, 0.7452], ["P", 0.6664, 0.9226, 0.7013], ["O", 0.3768, 0.8493, 0.741], ["O", 0.6053, 0.9007, 0.9079], ["O", 0.4889, 0.2637, 0.7861], ["O", 0.008, 0.1639, 0.7967], ["O", 0.9824, 0.1437, 0.9158], ["O", 0.0091, 0.5638, 0.9656], ["O", 0.83, 0.6773, 0.8486], ["Si", 0.1959, 0.2774, 0.855], ["O", 0.8034, 0.4553, 0.9272], ["O", 0.9738, 0.1985, 0.7042], ["P", 0.3811, 0.5996, 0.6314], ["O", 0.8723, 0.1345, 0.7547], ["O", 0.3737, 0.2063, 0.9624], ["P", 0.8735, 0.1722, 0.7855], ["P", 0.8641, 0.7003, 0.6444], ["O", 0.7018, 0.7921, 0.7943], ["Si", 0.0166, 0.419, 0.8572], ["O", 0.5389, 0.7864, 0.7123], ["P", 0.2019, 0.5486, 0.8068], ["Si", 0.5856, 0.2827, 0.7584], ["O", 0.0674, 0.4872, 0.8231], ["Si", 0.0884, 0.0077, 0.6459], ["O", 0.1096, 0.2983, 0.6112], ["P", 0.9901, 0.3167, 0.6233], ["O", 0.8652, 0.8919, 0.9266], ["O", 0.4928, 0.1471, 0.657], ["O", 0.7123, 0.6705, 0.6495], ["O", 0.9072, 0.4825, 0.856], ["O", 0.6158, 0.8821, 0.8406], ["Si", 0.7624, 0.7504, 0.9449], ["O", 0.1642, 0.5359, 0.8725], ["O", 0.2673, 0.9655, 0.8843], ["O", 0.9131, 0.2974, 0.8815], ["O", 0.4886, 0.5081, 0.7046], ["O", 0.9047, 0.4652, 0.702], ["O", 0.7492, 0.1526, 0.9236], ["Si", 0.8508, 0.8248, 0.8599], ["P", 0.3053, 0.4816, 0.9497], ["Si", 0.7814, 0.5134, 0.8529], ["O", 0.4783, 0.0062, 0.6123], ["O", 0.7531, 0.5787, 0.7021], ["O", 0.7089, 0.8908, 0.6721], ["Si", 0.0681, 0.2548, 0.6768], ["O", 0.6877, 0.4694, 0.8807], ["O", 0.3821, 0.015, 0.7024], ["Si", 0.3599, 0.0107, 0.6707], ["O", 0.2398, 0.5173, 0.6414], ["O", 0.2262, 0.2297, 0.8244], ["O", 0.8922, 0.6015, 0.6611], ["Si", 0.9001, 0.4279, 0.9485], ["O", 0.3799, 0.7289, 0.6127], ["O", 0.5222, 0.3577, 0.9227], ["Si", 0.5806, 0.8439, 0.8748]]}, "structure_after_r2scan": {"lattice_angstrom": [[9.567, 5.524, 0.0], [-9.567, 5.524, 0.0], [0.0, 0.0, 48.654]], "sites_fractional": [["Ga", 0.9989, 0.4942, 0.5771], ["Ga", 0.1661, 0.8339, 0.5761], ["Ga", 0.0091, 0.0028, 0.579], ["Ga", 0.1601, 0.3292, 0.5749], ["Ga", 0.3333, 0.67, 0.5735], ["Ga", 0.3341, 0.1677, 0.5766], ["Ga", 0.4934, 0.5028, 0.5769], ["Ga", 0.6719, 0.8361, 0.5794], ["Ga", 0.4999, 0.0017, 0.5734], ["Ga", 0.6657, 0.3322, 0.5772], ["Ga", 0.8363, 0.667, 0.5767], ["Ga", 0.8333, 0.1663, 0.5758], ["N", 0.1632, 0.6634, 0.5632], ["N", 0.3322, 0.0003, 0.5621], ["N", 0.1699, 0.1681, 0.5631], ["N", 0.3274, 0.4998, 0.5628], ["N", 0.5055, 0.8354, 0.5634], ["N", 0.5014, 0.3402, 0.564], ["N", 0.6667, 0.667, 0.5653], ["N", 0.8384, 0.9995, 0.5651], ["N", 0.6672, 0.1662, 0.5626], ["N", 0.8334, 0.4982, 0.5644], ["N", 0.0005, 0.8335, 0.5635], ["N", 0.9967, 0.3314, 0.5613], ["Ga", 0.1651, 0.6658, 0.5232], ["Ga", 0.3325, 0.0002, 0.5228], ["Ga", 0.1669, 0.1662, 0.5234], ["Ga", 0.3322, 0.4991, 0.5228], ["Ga", 0.5021, 0.8342, 0.523], ["Ga", 0.5002, 0.3344, 0.5238], ["Ga", 0.6669, 0.667, 0.5242], ["Ga", 0.8347, 0.9998, 0.5243], ["Ga", 0.6675, 0.1673, 0.5229], ["Ga", 0.8334, 0.4995, 0.5239], ["Ga", 0.0002, 0.834, 0.5236], ["Ga", 0.9995, 0.3334, 0.5225], ["N", 0.0, 0.5, 0.5101], ["N", 0.1667, 0.8333, 0.5101], ["N", 0.0, 0.0, 0.5101], ["N", 0.1667, 0.3333, 0.5101], ["N", 0.3333, 0.6667, 0.5101], ["N", 0.3333, 0.1667, 0.5101], ["N", 0.5, 0.5, 0.5101], ["N", 0.6667, 0.8333, 0.5101], ["N", 0.5, 0.0, 0.5101], ["N", 0.6667, 0.3333, 0.5101], ["N", 0.8333, 0.6667, 0.5101], ["N", 0.8333, 0.1667, 0.5101], ["Ga", 0.0, 0.5, 0.4699], ["Ga", 0.1667, 0.8333, 0.4699], ["Ga", 0.0, 0.0, 0.4699], ["Ga", 0.1667, 0.3333, 0.4699], ["Ga", 0.3333, 0.6667, 0.4699], ["Ga", 0.3333, 0.1667, 0.4699], ["Ga", 0.5, 0.5, 0.4699], ["Ga", 0.6667, 0.8333, 0.4699], ["Ga", 0.5, 0.0, 0.4699], ["Ga", 0.6667, 0.3333, 0.4699], ["Ga", 0.8333, 0.6667, 0.4699], ["Ga", 0.8333, 0.1667, 0.4699], ["N", 0.1667, 0.6667, 0.4568], ["N", 0.3333, 1.0, 0.4568], ["N", 0.1667, 0.1667, 0.4568], ["N", 0.3333, 0.5, 0.4568], ["N", 0.5, 0.8333, 0.4568], ["N", 0.5, 0.3333, 0.4568], ["N", 0.6667, 0.6667, 0.4568], ["N", 0.8333, 1.0, 0.4568], ["N", 0.6667, 0.1667, 0.4568], ["N", 0.8333, 0.5, 0.4568], ["N", 0.0, 0.8333, 0.4568], ["N", 1.0, 0.3333, 0.4568], ["Ga", 0.1667, 0.6667, 0.4165], ["Ga", 0.3333, 1.0, 0.4165], ["Ga", 0.1667, 0.1667, 0.4165], ["Ga", 0.3333, 0.5, 0.4165], ["Ga", 0.5, 0.8333, 0.4165], ["Ga", 0.5, 0.3333, 0.4165], ["Ga", 0.6667, 0.6667, 0.4165], ["Ga", 0.8333, 1.0, 0.4165], ["Ga", 0.6667, 0.1667, 0.4165], ["Ga", 0.8333, 0.5, 0.4165], ["Ga", 0.0, 0.8333, 0.4165], ["Ga", 1.0, 0.3333, 0.4165], ["N", 0.0, 0.5, 0.4034], ["N", 0.1667, 0.8333, 0.4034], ["N", 0.0, 0.0, 0.4034], ["N", 0.1667, 0.3333, 0.4034], ["N", 0.3333, 0.6667, 0.4034], ["N", 0.3333, 0.1667, 0.4034], ["N", 0.5, 0.5, 0.4034], ["N", 0.6667, 0.8333, 0.4034], ["N", 0.5, 0.0, 0.4034], ["N", 0.6667, 0.3333, 0.4034], ["N", 0.8333, 0.6667, 0.4034], ["N", 0.8333, 0.1667, 0.4034], ["Ga", 0.0, 0.5, 0.3632], ["Ga", 0.1667, 0.8333, 0.3632], ["Ga", 0.0, 0.0, 0.3632], ["Ga", 0.1667, 0.3333, 0.3632], ["Ga", 0.3333, 0.6667, 0.3632], ["Ga", 0.3333, 0.1667, 0.3632], ["Ga", 0.5, 0.5, 0.3632], ["Ga", 0.6667, 0.8333, 0.3632], ["Ga", 0.5, 0.0, 0.3632], ["Ga", 0.6667, 0.3333, 0.3632], ["Ga", 0.8333, 0.6667, 0.3632], ["Ga", 0.8333, 0.1667, 0.3632], ["N", 0.1667, 0.6667, 0.35], ["N", 0.3333, 1.0, 0.35], ["N", 0.1667, 0.1667, 0.35], ["N", 0.3333, 0.5, 0.35], ["N", 0.5, 0.8333, 0.35], ["N", 0.5, 0.3333, 0.35], ["N", 0.6667, 0.6667, 0.35], ["N", 0.8333, 1.0, 0.35], ["N", 0.6667, 0.1667, 0.35], ["N", 0.8333, 0.5, 0.35], ["N", 0.0, 0.8333, 0.35], ["N", 1.0, 0.3333, 0.35], ["H", 0.3333, 1.0, 0.329], ["H", 0.1667, 0.1667, 0.329], ["H", 0.3333, 0.5, 0.329], ["H", 0.5, 0.8333, 0.329], ["H", 0.6667, 0.6667, 0.329], ["H", 0.6667, 0.1667, 0.329], ["H", 0.8333, 0.5, 0.329], ["H", 0.0, 0.8333, 0.329], ["H", 1.0, 0.3333, 0.329], ["Ga", 0.0017, 0.5046, 0.0006], ["Ga", 0.1667, 0.8323, 0.0052], ["Ga", 0.9994, 0.0041, 0.9989], ["Ga", 0.1683, 0.3338, 0.002], ["Ga", 0.3363, 0.6613, 0.9999], ["Ga", 0.3379, 0.1699, 0.0009], ["Ga", 0.5017, 0.4981, 0.0036], ["Ga", 0.6649, 0.8283, 0.9971], ["Ga", 0.5082, 0.9946, 0.9957], ["Ga", 0.6766, 0.3347, 0.9996], ["Ga", 0.8351, 0.6675, 0.9999], ["Ga", 0.8298, 0.1823, 0.9987], ["N", 0.1733, 0.6691, 0.0134], ["N", 0.3387, 0.9993, 0.0103], ["N", 0.1683, 0.1652, 0.0131], ["N", 0.3352, 0.4987, 0.0151], ["N", 0.5006, 0.829, 0.012], ["N", 0.5007, 0.331, 0.0153], ["N", 0.6682, 0.6661, 0.0138], ["N", 0.8307, 0.0056, 0.0101], ["N", 0.6576, 0.1603, 0.0138], ["N", 0.8358, 0.5045, 0.0142], ["N", 0.0036, 0.8396, 0.0134], ["N", 0.0028, 0.3366, 0.0135], ["Ga", 0.1677, 0.6655, 0.0539], ["Ga", 0.3367, 0.0016, 0.0528], ["Ga", 0.1669, 0.1663, 0.0532], ["Ga", 0.3337, 0.5001, 0.0543], ["Ga", 0.5007, 0.8332, 0.0523], ["Ga", 0.5007, 0.3333, 0.0541], ["Ga", 0.6671, 0.6671, 0.0534], ["Ga", 0.8319, 0.0009, 0.0518], ["Ga", 0.665, 0.1657, 0.0532], ["Ga", 0.8327, 0.5004, 0.0535], ["Ga", 0.999, 0.8342, 0.0538], ["Ga", 0.9996, 0.3332, 0.0534], ["N", 0.0, 0.5, 0.0665], ["N", 0.1667, 0.8333, 0.0665], ["N", 0.0, 0.0, 0.0665], ["N", 0.1667, 0.3333, 0.0665], ["N", 0.3333, 0.6667, 0.0665], ["N", 0.3333, 0.1667, 0.0665], ["N", 0.5, 0.5, 0.0665], ["N", 0.6667, 0.8333, 0.0665], ["N", 0.5, 0.0, 0.0665], ["N", 0.6667, 0.3333, 0.0665], ["N", 0.8333, 0.6667, 0.0665], ["N", 0.8333, 0.1667, 0.0665], ["Ga", 0.0, 0.5, 0.1068], ["Ga", 0.1667, 0.8333, 0.1068], ["Ga", 0.0, 0.0, 0.1068], ["Ga", 0.1667, 0.3333, 0.1068], ["Ga", 0.3333, 0.6667, 0.1068], ["Ga", 0.3333, 0.1667, 0.1068], ["Ga", 0.5, 0.5, 0.1068], ["Ga", 0.6667, 0.8333, 0.1068], ["Ga", 0.5, 0.0, 0.1068], ["Ga", 0.6667, 0.3333, 0.1068], ["Ga", 0.8333, 0.6667, 0.1068], ["Ga", 0.8333, 0.1667, 0.1068], ["N", 0.1667, 0.6667, 0.1199], ["N", 0.3333, 1.0, 0.1199], ["N", 0.1667, 0.1667, 0.1199], ["N", 0.3333, 0.5, 0.1199], ["N", 0.5, 0.8333, 0.1199], ["N", 0.5, 0.3333, 0.1199], ["N", 0.6667, 0.6667, 0.1199], ["N", 0.8333, 1.0, 0.1199], ["N", 0.6667, 0.1667, 0.1199], ["N", 0.8333, 0.5, 0.1199], ["N", 0.0, 0.8333, 0.1199], ["N", 1.0, 0.3333, 0.1199], ["Ga", 0.1667, 0.6667, 0.1601], ["Ga", 0.3333, 1.0, 0.1601], ["Ga", 0.1667, 0.1667, 0.1601], ["Ga", 0.3333, 0.5, 0.1601], ["Ga", 0.5, 0.8333, 0.1601], ["Ga", 0.5, 0.3333, 0.1601], ["Ga", 0.6667, 0.6667, 0.1601], ["Ga", 0.8333, 1.0, 0.1601], ["Ga", 0.6667, 0.1667, 0.1601], ["Ga", 0.8333, 0.5, 0.1601], ["Ga", 0.0, 0.8333, 0.1601], ["Ga", 1.0, 0.3333, 0.1601], ["N", 0.0, 0.5, 0.1733], ["N", 0.1667, 0.8333, 0.1733], ["N", 0.0, 0.0, 0.1733], ["N", 0.1667, 0.3333, 0.1733], ["N", 0.3333, 0.6667, 0.1733], ["N", 0.3333, 0.1667, 0.1733], ["N", 0.5, 0.5, 0.1733], ["N", 0.6667, 0.8333, 0.1733], ["N", 0.5, 0.0, 0.1733], ["N", 0.6667, 0.3333, 0.1733], ["N", 0.8333, 0.6667, 0.1733], ["N", 0.8333, 0.1667, 0.1733], ["Ga", 0.0, 0.5, 0.2135], ["Ga", 0.1667, 0.8333, 0.2135], ["Ga", 0.0, 0.0, 0.2135], ["Ga", 0.1667, 0.3333, 0.2135], ["Ga", 0.3333, 0.6667, 0.2135], ["Ga", 0.3333, 0.1667, 0.2135], ["Ga", 0.5, 0.5, 0.2135], ["Ga", 0.6667, 0.8333, 0.2135], ["Ga", 0.5, 0.0, 0.2135], ["Ga", 0.6667, 0.3333, 0.2135], ["Ga", 0.8333, 0.6667, 0.2135], ["Ga", 0.8333, 0.1667, 0.2135], ["N", 0.1667, 0.6667, 0.2267], ["N", 0.3333, 1.0, 0.2267], ["N", 0.1667, 0.1667, 0.2267], ["N", 0.3333, 0.5, 0.2267], ["N", 0.5, 0.8333, 0.2267], ["N", 0.5, 0.3333, 0.2267], ["N", 0.6667, 0.6667, 0.2267], ["N", 0.8333, 1.0, 0.2267], ["N", 0.6667, 0.1667, 0.2267], ["N", 0.8333, 0.5, 0.2267], ["N", 0.0, 0.8333, 0.2267], ["N", 1.0, 0.3333, 0.2267], ["H", 0.3333, 1.0, 0.2476], ["H", 0.1667, 0.1667, 0.2476], ["H", 0.3333, 0.5, 0.2476], ["H", 0.5, 0.8333, 0.2476], ["H", 0.6667, 0.6667, 0.2476], ["H", 0.6667, 0.1667, 0.2476], ["H", 0.8333, 0.5, 0.2476], ["H", 0.0, 0.8333, 0.2476], ["H", 1.0, 0.3333, 0.2476], ["Si", 0.4094, 0.7092, 0.7369], ["Si", 0.9251, 0.0666, 0.7275], ["P", 0.4325, 0.0187, 0.8822], ["O", 0.4406, 0.6699, 0.8759], ["O", 0.2786, 0.2901, 0.7338], ["O", 0.4492, 0.5363, 0.6129], ["O", 0.6379, 0.0278, 0.7014], ["O", 0.7084, 0.4027, 0.7737], ["O", 0.3004, 0.5518, 0.7253], ["O", 0.8056, 0.3014, 0.9723], ["O", 0.1851, 0.3552, 0.9647], ["O", 0.2191, 0.005, 0.6601], ["O", 0.5408, 0.1094, 0.7496], ["P", 0.9972, 0.0241, 0.9314], ["Si", 0.61, 0.4964, 0.7216], ["P", 0.4895, 0.347, 0.9532], ["Si", 0.7233, 0.8841, 0.8172], ["O", 0.9818, 0.3565, 0.9315], ["O", 0.99, 0.3026, 0.6552], ["O", 0.9964, 0.8814, 0.8758], ["Si", 0.1484, 0.9898, 0.8872], ["O", 0.2111, 0.352, 0.6872], ["Si", 0.5903, 0.6428, 0.7745], ["O", 0.4685, 0.9133, 0.8701], ["Si", 0.5904, 0.9948, 0.9273], ["O", 0.4469, 0.4615, 0.9628], ["O", 0.1744, 0.1504, 0.7772], ["O", 0.6458, 0.2878, 0.6136], ["Si", 0.3159, 0.422, 0.7131], ["O", 0.6477, 0.6079, 0.7465], ["O", 0.0008, 0.451, 0.6141], ["O", 0.3111, 0.4681, 0.9199], ["O", 0.3104, 0.5803, 0.8278], ["O", 0.1952, 0.6054, 0.7842], ["P", 0.8957, 0.5745, 0.6967], ["Si", 0.6575, 0.7787, 0.647], ["Si", 0.3079, 0.548, 0.8617], ["O", 0.6878, 0.8475, 0.6171], ["O", 0.5522, 0.9754, 0.9604], ["O", 0.851, 0.1883, 0.6134], ["O", 0.4826, 0.1528, 0.8685], ["Si", 0.5016, 0.1661, 0.6254], ["O", 0.3357, 0.6181, 0.9629], ["O", 0.0179, 0.0574, 0.9621], ["O", 0.4754, 0.6848, 0.7645], ["O", 0.4899, 0.6856, 0.6536], ["Si", 0.6025, 0.3995, 0.7982], ["O", 0.4799, 0.0368, 0.9139], ["O", 0.9532, 0.8393, 0.6539], ["O", 0.5552, 0.336, 0.7311], ["O", 0.8653, 0.7257, 0.9648], ["P", 0.1527, 0.2339, 0.7992], ["Si", 0.2067, 0.1305, 0.7451], ["O", 0.2004, 0.8196, 0.6121], ["O", 0.8456, 0.274, 0.7856], ["O", 0.6954, 0.6166, 0.9229], ["O", 0.3706, 0.1723, 0.6129], ["O", 0.0564, 0.2638, 0.8552], ["O", 0.0734, 0.0052, 0.6133], ["O", 0.0057, 0.7165, 0.7038], ["O", 0.5443, 0.5088, 0.7944], ["O", 0.6683, 0.4131, 0.828], ["Si", 0.6856, 0.4733, 0.9122], ["O", 0.2127, 0.3886, 0.7918], ["O", 0.7826, 0.9212, 0.7204], ["O", 0.8644, 0.9078, 0.8326], ["O", 0.3259, 0.4102, 0.8632], ["O", 0.7461, 0.0206, 0.7991], ["O", 0.8755, 0.6714, 0.6135], ["Si", 0.3423, 0.8475, 0.6254], ["Si", 0.8991, 0.2232, 0.9113], ["O", 0.7192, 0.8027, 0.8772], ["O", 0.2031, 0.1428, 0.8754], ["O", 0.0557, 0.0407, 0.7303], ["Si", 0.3939, 0.9909, 0.7357], ["O", 0.12, 0.0085, 0.9208], ["O", 0.6272, 0.4033, 0.9685], ["O", 0.654, 0.7731, 0.9617], ["O", 0.0551, 0.1092, 0.6614], ["O", 0.3527, 0.8645, 0.6578], ["O", 0.2817, 0.0384, 0.7468], ["P", 0.6591, 0.908, 0.702], ["O", 0.3701, 0.8332, 0.7406], ["O", 0.5942, 0.8778, 0.9083], ["O", 0.4752, 0.2487, 0.786], ["O", 0.9934, 0.1667, 0.8033], ["O", 0.9899, 0.1383, 0.9148], ["O", 0.0093, 0.5543, 0.9648], ["O", 0.8277, 0.6628, 0.8489], ["Si", 0.1967, 0.2582, 0.8568], ["O", 0.7994, 0.4454, 0.9274], ["O", 0.9556, 0.1794, 0.7037], ["P", 0.3796, 0.593, 0.6323], ["O", 0.8965, 0.1155, 0.7567], ["O", 0.3741, 0.2042, 0.9625], ["P", 0.8631, 0.1532, 0.7855], ["P", 0.8595, 0.6878, 0.6442], ["O", 0.6978, 0.7735, 0.7929], ["Si", 0.0069, 0.3929, 0.8581], ["O", 0.532, 0.7685, 0.7118], ["P", 0.1873, 0.5158, 0.8067], ["Si", 0.5759, 0.2659, 0.7588], ["O", 0.0527, 0.4328, 0.8231], ["Si", 0.0832, 0.9969, 0.6461], ["O", 0.1095, 0.2945, 0.6114], ["P", 0.9904, 0.3129, 0.6238], ["O", 0.8607, 0.8878, 0.9265], ["O", 0.4894, 0.1396, 0.6577], ["O", 0.7091, 0.6633, 0.6489], ["O", 0.9051, 0.4671, 0.8545], ["O", 0.6069, 0.8574, 0.8396], ["Si", 0.7611, 0.7445, 0.9443], ["O", 0.155, 0.5152, 0.8725], ["O", 0.2626, 0.9392, 0.886], ["O", 0.8902, 0.2786, 0.882], ["O", 0.4776, 0.4841, 0.7041], ["O", 0.8946, 0.4429, 0.7006], ["O", 0.7505, 0.1264, 0.9259], ["Si", 0.8461, 0.8104, 0.8594], ["P", 0.3036, 0.4797, 0.9494], ["Si", 0.779, 0.4981, 0.8522], ["O", 0.4763, 0.0005, 0.6128], ["O", 0.7434, 0.5569, 0.7017], ["O", 0.7092, 0.883, 0.6728], ["Si", 0.057, 0.2384, 0.6774], ["O", 0.6876, 0.4548, 0.8805], ["O", 0.3746, 0.0055, 0.7033], ["Si", 0.3558, 0.0037, 0.6715], ["O", 0.2412, 0.5084, 0.6434], ["O", 0.2174, 0.2127, 0.825], ["O", 0.8817, 0.5833, 0.6599], ["Si", 0.8985, 0.4185, 0.9478], ["O", 0.3727, 0.72, 0.6133], ["O", 0.5206, 0.3532, 0.9227], ["Si", 0.574, 0.827, 0.8742]]}, "definitions": "The barrier for holes is the channel's valence edge less the insulator's, and that for electrons is the insulator's conduction edge less the channel's. By our own rule, the glass's valence edge passes over one filled level for every 20 anions, which in oxides usually puts it 0.2 to 0.7 eV under the highest, and with nitrogen can put it further. Its conduction edge passes over up to as many empty levels that are spread over fewer than ten atoms.", "run_times": ["r²SCAN and HSE06 on the channel's crystal (4 atoms): 11 s on 16 vCPUs (Intel Xeon).", "melt, quench and vibrations of the glass with PET-MAD, 6 runs (107 atoms): 1,689 to 2,292 s each on 4 vCPUs (AMD EPYC).", "r²SCAN relaxation of the glass in the DFT code, 6 runs (107 atoms): 137 to 376 s each on 16 vCPUs (AMD EPYC).", "levels of the glass in the DFT code, once with HSE06 and twice with dielectric-dependent PBE0, 6 runs (107 atoms): 205 to 397 s each on 16 vCPUs (AMD EPYC, Intel Xeon).", "melt and quench of the insulator on the channel with PET-MAD, 10 runs (303 atoms): 661 to 2,036 s each on 16 vCPUs (AMD EPYC, Intel Xeon).", "r²SCAN relaxation of the stack in the DFT code, 10 runs (393 atoms): 378 to 1,848 s each on 16 vCPUs (AMD EPYC, Intel Xeon)."]}